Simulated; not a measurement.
{"formula": "Be5Te3Se2", "space_group": "I-4m2", "property": "elastic stiffness", "method": {"name": "r²SCAN, from the stresses under strains of about 1% with the atoms relaxed, at 0 K", "program": "dft", "known_error": "In our tests of r²SCAN on semiconductors and insulators without moments, the bulk modulus was typically 6% from the measured one (167 crystals), and the shear modulus 4%, mostly too high (57)."}, "notes": ["The constants are the independent ones, in Voigt's notation, with x along a and y in the plane of a and b.", "The first three moduli are a polycrystal's, as Hill's means of Reuss's and Voigt's bounds, and they give the sound speeds and the Debye temperature. The hydrostatic bulk modulus is a single crystal's, in the limit of zero pressure. The minimum conductivity is Cahill's estimate of what vibrations alone would carry in the same solid fully disordered, at high temperature, and isn't the crystal's.", "An elastically stable crystal can still have unstable vibrations.", "The values leave out spin–orbit coupling.", "The remaining notes are on the crystal's structure and ground state.", "The gap in r²SCAN is typically 20 to 30% too narrow, by our tests.", "With spin–orbit coupling a gap in r²SCAN is usually too narrow, so it needn't be nearer the real one than the gap without."], "values": {"bulk_modulus_GPa": 66.3, "shear_modulus_GPa": 47.1, "young_modulus_GPa": 114, "poisson_ratio": 0.21, "elastically_stable": true, "elastic_constants_GPa": {"C11": 136, "C12": 20.1, "C13": 43.3, "C33": 110, "C44": 57.5, "C66": 35.4}, "density_g_per_cm3": 4.77, "hydrostatic_bulk_modulus_GPa": 66.3, "bulk_modulus_bounds_GPa": [66.3, 66.3], "shear_modulus_bounds_GPa": [45.6, 48.5], "universal_anisotropy_index": 0.31, "bulk_over_shear_modulus": 1.41, "young_moduli_along_x_y_z_GPa": [119, 119, 86.3], "linear_compressibilities_along_x_y_z_per_TPa": [4.96, 4.96, 5.17], "longitudinal_sound_speed_km_per_s": 5.2, "transverse_sound_speed_km_per_s": 3.14, "mean_sound_speed_km_per_s": 3.47, "debye_temperature_K": 378, "minimum_lattice_thermal_conductivity_W_per_m_K": 0.86}, "structure": {"cell": {"a": 3.871, "c": 27.197}, "sites": [["Be", "2a", 0, 0, 0], ["Be", "4e", 0, 0, 0.1968], ["Be", "4e", 0, 0, 0.4098], ["Te", "2c", 0, 0.5, 0.25], ["Te", "4f", 0, 0.5, 0.6437], ["Se", "4f", 0, 0.5, 0.0451]], "relaxed_in": "r²SCAN", "starting_structure": "a calculated one, made by putting other elements into a structure from the Materials Project or the Crystallography Open Database and relaxing it with the learned potential PET-OMat"}, "ground_state": {"method": "r²SCAN", "program": "dft", "energy_above_hull_meV_per_atom": 34, "magnetic_order": "none"}, "run_times": {"this_property": ["r²SCAN relaxation in a fixed cell for the elastic constants, 4 runs (10 atoms, 128 k-points, 4 steps): 10 to 15 s each on 16 vCPUs (AMD EPYC), summing to 47 s."]}}